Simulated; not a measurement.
{"series": "Competing phases: rutile TiO₂ with 1 Dy for Ti in 16 formula units, made neutral, in the lowest arrangement found, stress-free", "what_changes": "what makes it neutral", "about": "These values are gathered from the members' own records, and the series may have further members that aren't given here. A pair of members is compared in the methods that have both. The methods disagree on it if two put it in opposite orders, each by more than any stated margin, and it's otherwise too close to tell if one is within that margin. Signs are counted likewise. A percentage is null where the mean size is within the margin. Agreement between methods doesn't show that they're right.", "quantities": [{"quantity": "the anatase phase's energy over the rutile one's, in meV per formula unit", "methods_and_checks": ["DFT in VASP at 0 K, in small ordered cells, from structures that the learned potential PET-MAD proposed. Each functional has its own relaxations, but for HSE06, which is on the r²SCAN+rVV10 structures. Of the checks against measurements that bear on such cells, r²SCAN+rVV10 passed none and missed 1, as the members' records say. A doped cell is one arrangement in one shape of cell, either of which can decide the sign of a change. Every method here puts undoped anatase, brookite and α-PbO₂-type TiO₂ below rutile, though all three are measured to lie above it."], "members": [{"member": "1 F for O", "r²SCAN+rVV10": -7.5, "PBEsol": -65.8, "LDA": -37.5, "HSE06": -100.0}, {"member": "1 Ta for Ti", "r²SCAN+rVV10": 8.8, "PBEsol": -52.2, "LDA": -22.1, "HSE06": -85.6}, {"member": "1 interstitial H", "r²SCAN+rVV10": 7.3, "PBEsol": -50.8, "LDA": -22.2, "HSE06": -83.0}], "agreement": {"margin": 1.5, "all methods": {"on_each_member's_sign": {"agree": 1, "disagree": 2}, "on_each_pair's_order": {"agree": 2, "disagree": 0, "too_close_to_tell": 1}}, "PBEsol against r²SCAN+rVV10": {"on_each_member's_sign": {"agree": 1, "disagree": 2}, "on_each_pair's_order": {"agree": 2, "disagree": 0, "too_close_to_tell": 1}, "mean_difference": -59.1, "mean_absolute_difference_as_percent_of_the_mean_size": 751.7, "mean_absolute_difference_in_changes_between_members_as_percent_of_their_mean_size": 17.8}, "LDA against r²SCAN+rVV10": {"on_each_member's_sign": {"agree": 1, "disagree": 2}, "on_each_pair's_order": {"agree": 2, "disagree": 0, "too_close_to_tell": 1}, "mean_difference": -30.1, "mean_absolute_difference_as_percent_of_the_mean_size": 383.1, "mean_absolute_difference_in_changes_between_members_as_percent_of_their_mean_size": 8.6}, "HSE06 against r²SCAN+rVV10": {"on_each_member's_sign": {"agree": 1, "disagree": 2}, "on_each_pair's_order": {"agree": 2, "disagree": 0, "too_close_to_tell": 1}, "mean_difference": -92.4, "mean_absolute_difference_as_percent_of_the_mean_size": 1174.6, "mean_absolute_difference_in_changes_between_members_as_percent_of_their_mean_size": 25.2}}}, {"quantity": "the α-PbO₂-type phase's energy over the rutile one's, in meV per formula unit", "methods_and_checks": ["DFT in VASP at 0 K, in small ordered cells, from structures that the learned potential PET-MAD proposed. Each functional has its own relaxations, but for HSE06, which is on the r²SCAN+rVV10 structures. Of the checks against measurements that bear on such cells, r²SCAN+rVV10 passed none and missed 1, as the members' records say. A doped cell is one arrangement in one shape of cell, either of which can decide the sign of a change. Every method here puts undoped anatase, brookite and α-PbO₂-type TiO₂ below rutile, though all three are measured to lie above it."], "members": [{"member": "1 F for O", "r²SCAN+rVV10": -44.0, "PBEsol": -34.8, "LDA": -46.4, "HSE06": -21.0}, {"member": "1 Ta for Ti", "r²SCAN+rVV10": -53.7, "PBEsol": -45.6, "LDA": -54.2, "HSE06": -35.0}], "agreement": {"margin": 1.5, "all methods": {"on_each_member's_sign": {"agree": 2, "disagree": 0}, "on_each_pair's_order": {"agree": 1, "disagree": 0}}, "PBEsol against r²SCAN+rVV10": {"on_each_member's_sign": {"agree": 2, "disagree": 0}, "on_each_pair's_order": {"agree": 1, "disagree": 0}, "mean_difference": 8.65, "mean_absolute_difference_as_percent_of_the_mean_size": 17.7, "mean_absolute_difference_in_changes_between_members_as_percent_of_their_mean_size": 11.3}, "LDA against r²SCAN+rVV10": {"on_each_member's_sign": {"agree": 2, "disagree": 0}, "on_each_pair's_order": {"agree": 1, "disagree": 0}, "mean_difference": -1.45, "mean_absolute_difference_as_percent_of_the_mean_size": 3.0, "mean_absolute_difference_in_changes_between_members_as_percent_of_their_mean_size": 19.6}, "HSE06 against r²SCAN+rVV10": {"on_each_member's_sign": {"agree": 2, "disagree": 0}, "on_each_pair's_order": {"agree": 1, "disagree": 0}, "mean_difference": 20.9, "mean_absolute_difference_as_percent_of_the_mean_size": 42.7, "mean_absolute_difference_in_changes_between_members_as_percent_of_their_mean_size": 44.3}}}]}